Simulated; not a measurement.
{"material": "amorphous SiO₂/largely crystalline HfO₂ with an oxide layer of 75% Li and 25% Dy", "family": "dipole layers between amorphous silica and largely crystalline hafnia", "design": {"dopant": "Li", "codopant": "Dy", "share": 25}, "added_cations_1e14_per_cm2": {"Dy": 1.81, "Li": 5.44}, "method": "Learned potentials made this structure. NEP89 quenched the two films, and PET-MAD relaxed them, and then, with every mass set to 25 u, melted the middle of the stack at 5000 K, held it at 3200 K for 4.5 ps, cooled it to 1400 K in 9 ps and then to 100 K, and relaxed it. r²SCAN in our DFT code at 500 eV (PAW, Γ point, dipole correction) then relaxed it for up to 12 steps, towards 0.12 eV/Å. Atoms tagged 0 stayed where the potentials put them, and those tagged 2 moved as one body. The undoped stacks' and crystalline oxides' values were calculated beforehand in our DFT code, with the same PAW files. A threshold shift is the vacuum step of a blank, which is the same stack with a layer of HfO₂, less this stack's. The learned potential is poor for open 4f shells, so it melted Y in place of Dy, and only the DFT relaxation tells the two apart. There Dy is trivalent, with its 4f electrons held in the core, so their levels are left out of the gap.", "check_against_measurements": "This method missed its check: for six elements, differences between mean shifts were 0.32 V off, where 0.25 was allowed and predicting no change gives 0.44. That supports a large change's direction, and not its size. The other quantities are unchecked. Measured with Dy alone, in other stacks: about −0.25 V from a 1 nm cap, of which an unknown share reached the interface (Van Elshocht et al., Journal of Vacuum Science and Technology B 27, 209, 2009). No measured shift was compared for Li.", "limits": "There is no silicon channel, gate metal or fixed charge, and the layer was put at the interface by hand. The potentials have no explicit long-range electrostatics. PET-MAD's energies favour large dipoles more than r²SCAN's do, so it probably exaggerates differences between layers. The slab's free faces can set its gap. The melt's height is fixed by an assumed volume for each oxide, which the added thickness mostly repeats.", "note": "This is one small glass. Its step scatters from glass to glass by 0.6 to 1.2 V, depending on the layer, so only the mean of many is a prediction. A state's shares are as our DFT code divides it among the atoms, and another division would give other shares.", "caution": "Some of these results are doubtful; see the notes after them.", "zero_of_the_shifts": "The blank only adds HfO₂ to HfO₂, which should shift nothing, yet its vacuum step lies 0.26 ± 0.05 V from that of the stack with no layer, for an unknown cause. So the zero of these shifts is unsure by about that much, and those from the blank were mostly more negative than the measured ones.", "threshold_shift_of_all_cells_V": {"mean": -0.707, "standard_error": 0.075, "cells": 128, "mean_from_the_stack_with_no_layer": -0.443}, "r2SCAN": {"vacuum_step_hafnia_less_silica_eV": -0.799, "slab_gap_eV": 4.194, "highest_filled_state_shares": {"O": 0.93, "Si": 0.05, "Hf": 0.01, "Dy": 0.0, "Li": 0.01}, "lowest_empty_state_shares": {"O": 0.4, "Si": 0.0, "Hf": 0.59, "Dy": 0.0, "Li": 0.0}, "threshold_shift_V": -1.059, "largest_force_left_eV_per_angstrom": 0.101, "dopants": {"Dy": {"effective_coordination_number": 5.63, "oxygen_bond_angstrom": 2.321, "share_of_its_oxygens_on_Si": 0.69, "share_of_its_oxygens_on_Hf": 0.54}, "Li": {"effective_coordination_number": 3.12, "oxygen_bond_angstrom": 1.932, "share_of_its_oxygens_on_Si": 0.78, "share_of_its_oxygens_on_Hf": 0.22}}, "Si_O_Si_bridges": 41, "oxygens_on_one_Si": 14, "O_O_bonds": 0}, "structure_from_the_learned_potentials": {"cell_angstrom": [10.5, 10.5, 28.0], "elements": "O O Si O Si O O O O O Si Si O O O O O O O Si O O Si O O O O O Si O O O O Si O Si O Si O O Si O O O Si O O O Si O Si Si Si Si Si O O O O O O O O O Si Si Si Si O Si O Si Hf O O O Hf Hf O O O O O O Hf Hf O O O O O O O O O O O O O O O Hf Hf O O Hf Hf O O Hf Hf O O O Hf O O Hf Hf Hf O Hf O O O O O Hf O O Hf Hf O Hf O O O O Hf Hf O O Hf Hf O Dy O Li Li O Li Li O Li Dy Li O O", "tags": "00010011011110000011101100110101000001010110010010111111110011111000000011221221212122212111122122222211211112222122112211212112221121111212111211111111111111", "positions_angstrom": [[3.497, 2.172, 6.264], [4.709, 10.22, 8.591], [0.591, 2.062, 8.626], [7.432, 2.573, 9.336], [2.102, 1.363, 6.274], [1.678, 7.81, 5.167], [0.623, 1.933, 10.237], [6.644, 4.537, 13.242], [9.574, 1.588, 8.283], [8.362, 0.345, 10.46], [6.03, 3.348, 9.262], [10.366, 5.679, 11.854], [5.531, 3.749, 10.735], [1.025, 2.388, 5.609], [9.637, 4.157, 6.357], [4.038, 8.484, 5.819], [7.383, 0.137, 8.233], [5.687, 0.768, 6.424], [4.973, 8.325, 10.476], [5.381, 4.528, 12.196], [8.149, 7.641, 10.072], [10.448, 8.305, 8.899], [6.99, 8.67, 13.559], [0.828, 4.465, 12.069], [1.365, 6.654, 7.547], [8.922, 6.267, 7.978], [9.288, 1.463, 12.375], [2.51, 8.383, 9.726], [2.509, 8.99, 5.925], [5.519, 8.437, 12.915], [2.26, 10.498, 5.399], [0.32, 9.989, 11.332], [4.19, 7.248, 8.195], [8.236, 1.189, 9.101], [9.948, 6.637, 5.632], [6.011, 10.142, 7.566], [7.526, 5.428, 5.938], [4.081, 8.673, 9.193], [5.747, 3.474, 6.339], [10.029, 2.798, 16.795], [4.978, 2.168, 6.879], [7.507, 7.127, 13.818], [1.182, 2.797, 18.776], [4.911, 2.234, 8.522], [9.001, 5.64, 6.486], [3.234, 7.151, 12.274], [5.216, 6.1, 6.299], [1.629, 1.094, 7.823], [0.192, 1.077, 11.572], [0.963, 3.523, 7.986], [7.87, 5.562, 13.5], [9.4, 7.078, 9.309], [6.314, 0.695, 15.277], [1.873, 0.577, 13.863], [4.734, 7.49, 11.885], [4.108, 4.13, 13.066], [5.503, 6.082, 11.581], [1.268, 1.57, 12.695], [6.573, 4.87, 8.392], [2.074, 9.091, 7.477], [0.417, 8.055, 18.019], [8.053, 9.493, 12.602], [0.325, 6.804, 13.05], [3.028, 10.247, 13.112], [7.909, 0.599, 12.06], [6.244, 4.941, 6.785], [4.938, 7.596, 6.827], [1.471, 7.997, 8.472], [6.199, 8.6, 7.099], [1.042, 6.544, 5.948], [1.518, 5.007, 5.664], [0.704, 3.779, 6.384], [10.064, 3.99, 18.576], [4.729, 0.134, 19.16], [6.448, 6.633, 21.018], [9.948, 4.11, 20.828], [6.413, 1.333, 18.637], [8.198, 5.517, 21.31], [8.193, 9.397, 22.764], [4.968, 1.409, 14.755], [6.448, 4.108, 20.827], [5.138, 2.875, 18.762], [2.947, 6.632, 21.02], [3.085, 2.227, 17.266], [4.697, 5.518, 21.31], [1.196, 0.27, 21.296], [8.2, 6.958, 22.83], [8.384, 5.368, 19.095], [9.946, 1.389, 21.01], [6.674, 9.653, 14.802], [1.206, 5.34, 19.194], [1.942, 1.635, 15.089], [4.671, 5.304, 19.217], [4.695, 9.398, 22.768], [4.697, 6.957, 22.833], [7.854, 3.005, 18.148], [6.444, 9.361, 20.815], [4.695, 4.144, 22.779], [9.947, 6.635, 21.008], [4.695, 1.702, 22.825], [9.948, 9.364, 20.813], [6.448, 8.107, 22.401], [8.049, 3.21, 16.004], [3.034, 4.883, 17.14], [2.947, 9.358, 20.814], [0.294, 5.802, 14.996], [9.743, 9.645, 18.744], [1.189, 0.106, 19.142], [8.19, 0.417, 19.22], [1.196, 5.518, 21.309], [9.948, 8.105, 22.395], [1.198, 4.144, 22.781], [1.196, 1.701, 22.827], [10.103, 10.476, 16.93], [2.947, 8.107, 22.401], [2.946, 1.384, 21.009], [9.509, 7.612, 15.728], [3.212, 3.668, 18.721], [9.947, 2.851, 22.408], [6.447, 2.85, 22.407], [1.638, 7.132, 15.778], [3.011, 9.703, 18.624], [8.196, 4.144, 22.783], [6.469, 1.117, 12.305], [2.945, 4.108, 20.825], [8.258, 8.319, 18.61], [10.425, 6.274, 10.333], [4.695, 0.268, 21.295], [1.192, 6.956, 22.831], [6.446, 1.385, 21.012], [0.549, 8.916, 16.006], [1.981, 6.521, 17.735], [8.196, 1.702, 22.829], [6.382, 4.62, 18.351], [3.314, 7.823, 18.317], [6.184, 3.824, 16.384], [2.188, 10.04, 16.822], [1.196, 9.396, 22.767], [1.189, 1.493, 17.121], [8.197, 0.271, 21.295], [1.633, 4.473, 14.707], [6.277, 0.574, 16.9], [8.67, 6.822, 17.443], [2.947, 2.85, 22.405], [10.254, 5.421, 17.062], [1.628, 8.605, 12.361], [8.742, 4.882, 14.76], [6.638, 6.626, 9.967], [2.506, 5.151, 12.8], [6.846, 6.249, 17.226], [4.786, 0.633, 12.96], [9.026, 9.098, 10.885], [7.646, 1.635, 15.001], [0.939, 3.252, 13.404], [3.747, 3.232, 15.325], [6.544, 8.1, 19.356], [8.778, 5.456, 12.172], [0.834, 9.818, 14.212]]}, "structure_after_r2SCAN": {"cell_angstrom": [10.5, 10.5, 28.0], "elements": "O O Si O Si O O O O O Si Si O O O O O O O Si O O Si O O O O O Si O O O O Si O Si O Si O O Si O O O Si O O O Si O Si Si Si Si Si O O O O O O O O O Si Si Si Si O Si O Si Hf O O O Hf Hf O O O O O O Hf Hf O O O O O O O O O O O O O O O Hf Hf O O Hf Hf O O Hf Hf O O O Hf O O Hf Hf Hf O Hf O O O O O Hf O O Hf Hf O Hf O O O O Hf Hf O O Hf Hf O Dy O Li Li O Li Li O Li Dy Li O O", "tags": "00010011011110000011101100110101000001010110010010111111110011111000000011221221212122212111122122222211211112222122112211212112221121111212111211111111111111", "positions_angstrom": [[3.497, 2.172, 6.264], [4.709, 10.22, 8.591], [0.591, 2.062, 8.626], [7.44, 2.567, 9.315], [2.102, 1.363, 6.274], [1.678, 7.81, 5.167], [0.733, 2.038, 10.214], [7.049, 4.603, 13.137], [9.574, 1.588, 8.283], [8.527, 0.356, 10.429], [6.049, 3.35, 9.25], [10.764, 5.726, 11.751], [5.662, 3.775, 10.744], [1.025, 2.388, 5.609], [9.637, 4.157, 6.357], [4.038, 8.484, 5.819], [7.383, 0.137, 8.233], [5.687, 0.768, 6.424], [5.077, 8.362, 10.44], [5.719, 4.601, 12.179], [8.289, 7.55, 10.169], [10.448, 8.305, 8.899], [7.39, 8.707, 13.516], [1.304, 4.58, 11.972], [1.365, 6.654, 7.547], [8.922, 6.267, 7.978], [9.582, 1.482, 12.342], [2.545, 8.367, 9.727], [2.509, 8.99, 5.925], [5.929, 8.494, 12.84], [2.26, 10.498, 5.399], [0.629, 10.073, 11.243], [4.19, 7.248, 8.195], [8.236, 1.189, 9.101], [9.948, 6.637, 5.632], [6.011, 10.142, 7.566], [7.526, 5.428, 5.938], [4.117, 8.664, 9.198], [5.747, 3.474, 6.339], [10.584, 2.99, 16.695], [4.978, 2.168, 6.879], [7.909, 7.166, 13.765], [1.765, 3.045, 18.657], [4.911, 2.234, 8.522], [9.001, 5.64, 6.486], [3.575, 7.244, 12.355], [5.216, 6.1, 6.299], [1.629, 1.094, 7.823], [0.474, 1.144, 11.548], [0.963, 3.523, 7.986], [8.289, 5.611, 13.434], [9.492, 7.012, 9.319], [6.859, 0.809, 15.197], [2.319, 0.741, 13.742], [5.051, 7.558, 11.882], [4.494, 4.24, 13.121], [5.793, 6.141, 11.536], [1.6, 1.676, 12.6], [6.573, 4.87, 8.392], [2.074, 9.091, 7.477], [0.96, 8.24, 17.884], [8.445, 9.516, 12.554], [0.7, 6.919, 12.883], [3.442, 10.394, 12.966], [8.224, 0.611, 12.051], [6.244, 4.941, 6.785], [4.938, 7.596, 6.827], [1.471, 7.997, 8.472], [6.199, 8.6, 7.099], [1.042, 6.544, 5.948], [1.518, 5.007, 5.664], [0.704, 3.779, 6.384], [10.653, 4.226, 18.448], [5.354, 0.371, 19.028], [7.083, 6.917, 20.883], [10.583, 4.394, 20.694], [7.028, 1.573, 18.536], [8.833, 5.802, 21.176], [8.829, 9.681, 22.629], [5.468, 1.498, 14.763], [7.083, 4.392, 20.692], [5.724, 3.11, 18.667], [3.583, 6.916, 20.885], [3.659, 2.372, 17.209], [5.332, 5.802, 21.175], [1.831, 0.554, 21.161], [8.836, 7.242, 22.696], [8.996, 5.611, 18.968], [10.582, 1.673, 20.875], [7.112, 9.727, 14.749], [1.836, 5.587, 19.049], [2.471, 1.819, 14.947], [5.276, 5.566, 19.077], [5.33, 9.682, 22.633], [5.333, 7.241, 22.699], [8.436, 3.232, 18.054], [7.08, 9.645, 20.68], [5.331, 4.428, 22.645], [10.583, 6.919, 20.874], [5.33, 1.986, 22.69], [10.583, 9.648, 20.678], [7.083, 8.391, 22.266], [8.588, 3.311, 15.906], [3.637, 5.061, 17.003], [3.583, 9.642, 20.679], [0.77, 5.991, 14.88], [10.328, 9.855, 18.626], [1.808, 0.358, 18.992], [8.824, 0.671, 19.098], [1.831, 5.802, 21.174], [10.583, 8.39, 22.261], [1.833, 4.428, 22.646], [1.832, 1.985, 22.692], [10.675, 10.688, 16.823], [3.583, 8.391, 22.266], [3.582, 1.669, 20.874], [10.046, 7.815, 15.594], [3.797, 3.891, 18.615], [10.582, 3.135, 22.274], [7.082, 3.134, 22.272], [2.165, 7.328, 15.61], [3.628, 9.958, 18.468], [8.831, 4.428, 22.648], [6.802, 1.136, 12.34], [3.581, 4.392, 20.69], [8.823, 8.562, 18.471], [10.654, 6.219, 10.189], [5.331, 0.553, 21.16], [1.828, 7.241, 22.696], [7.082, 1.669, 20.878], [1.1, 9.109, 15.91], [2.582, 6.723, 17.553], [8.832, 1.986, 22.694], [6.969, 4.847, 18.238], [3.852, 8.069, 18.169], [6.737, 3.951, 16.284], [2.747, 10.228, 16.676], [1.831, 9.68, 22.632], [1.746, 1.701, 17.028], [8.832, 0.556, 21.16], [2.099, 4.67, 14.63], [6.948, 0.751, 16.823], [9.245, 7.041, 17.334], [3.582, 3.135, 22.27], [10.839, 5.632, 16.932], [1.977, 8.729, 12.285], [9.203, 4.987, 14.685], [6.802, 6.54, 9.88], [2.934, 5.329, 12.816], [7.445, 6.426, 17.068], [5.183, 0.675, 13.002], [9.297, 9.117, 10.761], [8.174, 1.753, 14.858], [1.517, 3.395, 13.339], [4.34, 3.369, 15.286], [7.125, 8.418, 19.223], [9.201, 5.453, 12.12], [1.28, 9.989, 14.103]]}, "notes_on_the_results": {"known_limit": "Where our DFT code holds a lanthanide's 4f shell in the core, it uses pslibrary's PAW files with an added f projector. That projector was set by agreement with VASP, so a repeat in VASP isn't wholly independent. "}, "run_times": ["melt and quench of 2 cells with the learned potential PET-MAD, 64 runs (158 atoms): 2,567 to 4,824 s each on 4 vCPUs (AMD EPYC, Intel Xeon).", "r²SCAN relaxation in our DFT code, 128 runs (158 atoms): 110 to 700 s each on 16 vCPUs (AMD EPYC, Intel Xeon).", "HSE06 single point in our DFT code, 4 runs (158 atoms): 462 to 659 s each on 16 vCPUs (AMD EPYC)."]}